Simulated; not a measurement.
{"formula": "KPH2Cl8", "space_group": "P-1", "property": "refractive index and optical absorption", "method": {"name": "r²SCAN+rVV10 by independent particles, moved to HSE06's gap, without excitons, local fields, phonons or spin–orbit coupling", "program": "dft", "known_error": "In our tests on 54 crystals with direct gaps over 1.2 eV, it missed the refractive index measured below the gap by 3% on average, while Abbe numbers were about a quarter too high, and absorption near the edge was often only half the measured."}, "notes": ["The onsets share the error of HSE06's gap. In our tests on 150 semiconductors to which it gave 1 to 4 eV, HSE06 missed the measured gap by 0.3 eV on average, and was up to about 1 eV too narrow in ionic ones.", "Coordinates of k are in the reciprocal axes of the conventional cell.", "The remaining notes are on the crystal's structure and ground state.", "The gap of a halide in r²SCAN+rVV10 is typically 25 to 35% too narrow, by our tests."], "caution": "The crystal's structure or ground state is in some doubt; see the notes after the results.", "structure": {"cell": {"a": 6.007, "b": 6.187, "c": 8.221, "alpha": 61.35, "beta": 91.03, "gamma": 82.99}, "sites": [["K", "1a", 0, 0, 0], ["P", "1b", 0, 0, 0.5], ["H", "2i", 0.6112, 0.5204, 0.2761], ["Cl", "2i", 0.2853, 0.0181, 0.6497], ["Cl", "2i", 0.0978, 0.2911, 0.2445], ["Cl", "2i", 0.1999, 0.7227, 0.4489], ["Cl", "2i", 0.4581, 0.3126, 0.8949]], "relaxed_in": "r²SCAN+rVV10", "starting_structure": "a calculated one from the Alexandria database"}, "values": {"refractive_index_at_long_wavelengths": 1.76, "electronic_permittivity": 3.1, "refractive_index_at_589_nm": 1.79, "refractive_index_at_589_nm_by_polarisation": {"at 23° from a": 1.77, "at 10° from b": 1.77, "at 40° from c": 1.84}, "birefringence_at_long_wavelengths": 0.064, "birefringence_at_589_nm": 0.066, "abbe_number": 31, "onset_of_direct_absorption_at_1_per_μm_eV": 3.55, "onset_above_band_gap_eV": 0.2, "onset_of_direct_absorption_at_10_per_μm_eV": 4.17, "direct_absorption_at_589_nm_per_μm": 0, "efficiency_of_an_ideal_solar_cell_0.5_μm_thick_by_direct_absorption_percent": 1.1}, "ground_state": {"method": "r²SCAN+rVV10", "program": "dft", "energy_above_hull_meV_per_atom": 33, "magnetic_order": "none"}, "notes_on_the_results": {"notes": ["Every transition is moved up by 1.01 eV, which makes the least direct gap 3.44 eV, as in HSE06. The band gap in HSE06 is 3.34 eV, and without phonons nothing is absorbed between the two.", "The transition across r²SCAN+rVV10's least direct gap, at the zone-boundary point k = (0.5, 0.5, 0.5), is forbidden or nearly so: its Kane energy 2|p|²/m is under 0.01 eV. No transition at that point up to 3.0 eV higher has a mean Kane energy of 1 eV.", "Some polarisation reaches 1 per μm at 3.49 eV, and at 3.67 eV all of them do, a spread of 0.18 eV. The first polarisation lies at 56° from c and the last at 36° from b, 84° apart.", "Up to 10 eV, the mean ε₂, smoothed by 0.1 eV, has peaks of 0.73 at 4.2 eV and 7.4 at 8.8 eV.", "The remaining notes are on the crystal's structure and ground state.", "The crystal's relaxation moved far from the starting structure.", "The crystal's strongest bonds, judged by their lengths, formed chains before its relaxation, and now form a three-dimensional network."]}, "run_times": {"this_property": ["HSE06 single point with band energies (12 atoms, 45 k-points, bands at 10 k-points): 27 s on 16 vCPUs (Intel Xeon).", "r²SCAN+rVV10 single point with independent-particle optics (12 atoms, 72 k-points, 36-point k-mesh for the optics, 87 bands, k·p interpolation between the k-points): 23 s on 16 vCPUs (Intel Xeon).", "r²SCAN+rVV10 single point with independent-particle optics (12 atoms, 72 k-points, 1 k-point for the optics, 21 empty bands): 12 s on 16 vCPUs (Intel Xeon).", "Together these used 17 vCPU-minutes."]}}